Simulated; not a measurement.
{"material": "amorphous AlPO₄ on InGaAs₂", "family": "amorphous insulators on silicon, germanium and other cubic channels", "design": {"channel": "InGaAs2", "host": "P", "guest": "Al", "share": 0.5, "nitrogen": 0}, "what": "one cell of amorphous AlPO₄", "formula": "Al19O76P19", "method": "Quenched from the melt with the learned potential PET-MAD, which also gave the vibrations, and relaxed with its cell in r²SCAN (our DFT code). The gap with vibrations is from one snapshot, so its difference from the gap at rest is noisy. A gap is at Γ. It passes over one filled level for every 20 anions, and up to as many empty ones that are spread over fewer than ten atoms. The optical permittivity is from r²SCAN in VASP.", "check_against_measurements": {"summary": "This method failed its check, against internal photoemission from one group on 12 channels and photoemission from seven groups on silicon. Between channels, a change in the insulator's conduction edge over the channel's valence edge was 0.68 eV off (root mean square), where 0.5 was allowed and predicting no change gives 0.70. A change of insulator was 0.69 eV off for electrons, against 0.64, and 0.87 for holes, against 0.92. Without silica, both were about twice as far off as predicting no change. Against internal photoemission, the conduction edges of insulators other than silica lay 0.5 eV too low on silicon, on average, and 0.5 eV too high on germanium. Barriers for holes were 0.7 eV too high on average, and Al₂O₃'s and HfO₂'s on silicon 0.9 to 2.3 eV too high. Nine of the alloy channels weren't compared, SiGe among them. The channel's gap, which the barrier for electrons subtracts, is unchecked, as are the density, the permittivity and the bonds.", "properties": {}}, "caveats": ["By our own rule, a cell is partly crystallised if its cations' strongest Bragg peak is over half a perfect crystal's. Glassy ones have 0.15 to 0.4 of it, and some lie between.", "The hybrid's gaps of these glasses can miss those of real films by about 2 eV either way. Silica's is 9.9 eV against a measured 8.9 (Afanas'ev and Stesmans, 2000)."], "quench_ps": 13.8, "partly_crystallised": false, "density_g_cm3": 2.174, "optical_permittivity_zz": 2.093, "gap_ev": {"r2scan": 5.167, "hse06": 6.233, "dielectric_dependent_pbe0": 9.313, "dielectric_dependent_pbe0_with_vibrations": 8.807}, "cations": {"Al": {"anions_around": 4.158, "median_bond_angstrom": 1.772}, "P": {"anions_around": 4.0, "median_bond_angstrom": 1.521}}, "largest_force_left_ev_angstrom": 0.017, "structure_from_learned_potential": {"lattice_angstrom": [[12.146, 0.0, 0.0], [0.0, 12.146, 0.0], [0.0, 0.0, 12.146]], "sites_fractional": [["O", 0.4708, 0.811, 0.0135], ["Al", 0.7672, 0.532, 0.3157], ["O", 0.3666, 0.7952, 0.2134], ["O", 0.5385, 0.4101, 0.897], ["Al", 0.0483, 0.8984, 0.4105], ["O", 0.2866, 0.9791, 0.2339], ["O", 0.0998, 0.5519, 0.3337], ["O", 0.7509, 0.4701, 0.1868], ["P", 0.1921, 0.6531, 0.8067], ["O", 0.9516, 0.1992, 0.9915], ["O", 0.1773, 0.8686, 0.087], ["Al", 0.4115, 0.7065, 0.1025], ["O", 0.965, 0.5887, 0.4803], ["P", 0.3349, 0.0278, 0.6929], ["O", 0.1318, 0.6962, 0.6931], ["O", 0.3341, 0.8633, 0.4022], ["Al", 0.1624, 0.7256, 0.045], ["P", 0.1699, 0.1677, 0.8029], ["O", 0.4805, 0.2141, 0.9236], ["P", 0.8111, 0.7371, 0.6255], ["O", 0.3212, 0.9172, 0.7461], ["O", 0.1309, 0.0656, 0.136], ["O", 0.2644, 0.6717, 0.4125], ["O", 0.8014, 0.0277, 0.0633], ["O", 0.3525, 0.7608, 0.5747], ["P", 0.9257, 0.6907, 0.1561], ["O", 0.2858, 0.663, 0.0569], ["O", 0.0406, 0.8681, 0.7569], ["P", 0.0491, 0.79, 0.6617], ["O", 0.4502, 0.0619, 0.6673], ["O", 0.533, 0.1376, 0.3756], ["P", 0.6919, 0.0262, 0.1218], ["O", 0.341, 0.3634, 0.8885], ["O", 0.7311, 0.3916, 0.7647], ["O", 0.4678, 0.297, 0.7388], ["O", 0.9153, 0.6141, 0.2757], ["O", 0.8572, 0.2387, 0.7043], ["Al", 0.3868, 0.7877, 0.7149], ["P", 0.8106, 0.9504, 0.4999], ["O", 0.9103, 0.4178, 0.0722], ["O", 0.085, 0.0939, 0.7483], ["P", 0.2169, 0.0993, 0.4907], ["P", 0.8092, 0.4899, 0.0787], ["O", 0.3211, 0.452, 0.454], ["Al", 0.8534, 0.5092, 0.5369], ["Al", 0.5195, 0.1931, 0.6546], ["O", 0.4034, 0.2926, 0.3393], ["O", 0.6559, 0.8142, 0.9205], ["O", 0.7356, 0.4811, 0.9812], ["O", 0.1644, 0.2871, 0.7711], ["O", 0.7214, 0.148, 0.8827], ["Al", 0.066, 0.1076, 0.0136], ["O", 0.036, 0.7493, 0.3739], ["O", 0.5018, 0.6291, 0.1747], ["P", 0.5706, 0.8792, 0.9827], ["Al", 0.9968, 0.9935, 0.8083], ["O", 0.8621, 0.0362, 0.8025], ["O", 0.6301, 0.9129, 0.0965], ["O", 0.114, 0.3786, 0.9735], ["Al", 0.6593, 0.4772, 0.8572], ["Al", 0.2369, 0.5391, 0.365], ["O", 0.6494, 0.1501, 0.6589], ["Al", 0.6335, 0.7402, 0.7956], ["P", 0.1641, 0.9526, 0.1785], ["O", 0.3181, 0.47, 0.2617], ["O", 0.2648, 0.0195, 0.5852], ["O", 0.1744, 0.1495, 0.9268], ["O", 0.4528, 0.2413, 0.532], ["O", 0.0449, 0.6756, 0.1193], ["O", 0.309, 0.6938, 0.7932], ["O", 0.0765, 0.8454, 0.5553], ["O", 0.8249, 0.0184, 0.6011], ["P", 0.8504, 0.3585, 0.7399], ["Al", 0.8501, 0.0932, 0.9406], ["O", 0.7549, 0.786, 0.7226], ["O", 0.9384, 0.724, 0.6554], ["O", 0.7757, 0.6249, 0.5894], ["O", 0.8508, 0.6162, 0.0802], ["O", 0.9105, 0.9535, 0.4231], ["P", 0.3936, 0.4237, 0.3532], ["O", 0.5405, 0.9875, 0.9259], ["Al", 0.5427, 0.6161, 0.3077], ["Al", 0.5918, 0.1262, 0.9408], ["O", 0.2877, 0.1236, 0.7637], ["Al", 0.9789, 0.3434, 0.969], ["O", 0.6973, 0.968, 0.4474], ["Al", 0.6052, 0.0151, 0.348], ["O", 0.6776, 0.6353, 0.3364], ["O", 0.1844, 0.2082, 0.5278], ["O", 0.8819, 0.8003, 0.1739], ["O", 0.5072, 0.4733, 0.3532], ["P", 0.3737, 0.8953, 0.2815], ["O", 0.8071, 0.8185, 0.5267], ["O", 0.3324, 0.1122, 0.4149], ["P", 0.4566, 0.3228, 0.8621], ["O", 0.7033, 0.0284, 0.2454], ["O", 0.6383, 0.6034, 0.8081], ["O", 0.4685, 0.7018, 0.4092], ["O", 0.617, 0.1197, 0.0851], ["P", 0.4324, 0.195, 0.42], ["O", 0.9214, 0.3782, 0.842], ["O", 0.8026, 0.4505, 0.422], ["Al", 0.2021, 0.396, 0.8672], ["O", 0.0913, 0.9118, 0.2686], ["O", 0.9959, 0.0012, 0.9506], ["Al", 0.7732, 0.1199, 0.7185], ["O", 0.1299, 0.7067, 0.9012], ["O", 0.5215, 0.7955, 0.7333], ["O", 0.1858, 0.5293, 0.8036], ["P", 0.0085, 0.6296, 0.372], ["O", 0.487, 0.9445, 0.2951], ["O", 0.1403, 0.0214, 0.4328], ["P", 0.3598, 0.7415, 0.4532], ["O", 0.8963, 0.4325, 0.6479]]}, "structure_after_r2scan": {"lattice_angstrom": [[12.039, -0.14, -0.056], [-0.14, 11.864, 0.1], [-0.056, 0.1, 12.395]], "sites_fractional": [["O", 0.4622, 0.8235, 0.0151], ["Al", 0.7665, 0.5128, 0.32], ["O", 0.3579, 0.7885, 0.2142], ["O", 0.5471, 0.4467, 0.8649], ["Al", 0.0399, 0.8991, 0.4109], ["O", 0.2794, 0.9752, 0.2387], ["O", 0.0875, 0.5431, 0.3669], ["O", 0.7698, 0.4326, 0.2022], ["P", 0.1624, 0.6509, 0.8042], ["O", 0.9613, 0.197, 0.9806], ["O", 0.1619, 0.8602, 0.1003], ["Al", 0.4035, 0.7096, 0.0985], ["O", 0.942, 0.6146, 0.4868], ["P", 0.3555, 0.0254, 0.6916], ["O", 0.0804, 0.6723, 0.6994], ["O", 0.3425, 0.859, 0.4011], ["Al", 0.1509, 0.7186, 0.0438], ["P", 0.1882, 0.162, 0.8019], ["O", 0.5059, 0.2422, 0.9076], ["P", 0.7775, 0.7471, 0.6235], ["O", 0.3678, 0.914, 0.7472], ["O", 0.136, 0.0676, 0.1284], ["O", 0.2652, 0.6677, 0.4348], ["O", 0.8085, 0.0293, 0.0583], ["O", 0.3861, 0.7622, 0.5732], ["P", 0.9211, 0.6791, 0.1602], ["O", 0.2791, 0.6653, 0.0465], ["O", 0.0511, 0.8672, 0.7514], ["P", 0.0224, 0.7846, 0.6644], ["O", 0.4611, 0.0771, 0.6503], ["O", 0.5305, 0.1439, 0.3611], ["P", 0.6979, 0.0383, 0.1132], ["O", 0.3551, 0.3805, 0.8803], ["O", 0.7453, 0.3919, 0.7773], ["O", 0.4687, 0.3155, 0.7238], ["O", 0.9126, 0.6075, 0.2827], ["O", 0.8758, 0.2464, 0.7108], ["Al", 0.3887, 0.7686, 0.7178], ["P", 0.8022, 0.9578, 0.4949], ["O", 0.924, 0.4104, 0.0732], ["O", 0.0998, 0.0902, 0.7466], ["P", 0.2248, 0.0866, 0.5019], ["P", 0.8143, 0.4654, 0.0918], ["O", 0.3223, 0.4443, 0.4602], ["Al", 0.8405, 0.5183, 0.5447], ["Al", 0.5295, 0.2137, 0.6442], ["O", 0.3815, 0.2857, 0.3366], ["O", 0.6453, 0.8326, 0.9153], ["O", 0.7314, 0.4445, 0.003], ["O", 0.1844, 0.2847, 0.7716], ["O", 0.734, 0.1452, 0.8736], ["Al", 0.0758, 0.1063, 0.0054], ["O", 0.0426, 0.7515, 0.3648], ["O", 0.4967, 0.6291, 0.1652], ["P", 0.5618, 0.8942, 0.9804], ["Al", 0.0052, 0.991, 0.8041], ["O", 0.8704, 0.0331, 0.7937], ["O", 0.6257, 0.9267, 0.0904], ["O", 0.1306, 0.3688, 0.9755], ["Al", 0.6877, 0.4838, 0.87], ["Al", 0.2281, 0.5351, 0.3868], ["O", 0.6601, 0.1747, 0.6616], ["Al", 0.6341, 0.7298, 0.8135], ["P", 0.1549, 0.9533, 0.1819], ["O", 0.2962, 0.4729, 0.2735], ["O", 0.2707, 0.0044, 0.5969], ["O", 0.1904, 0.1403, 0.9232], ["O", 0.4673, 0.2531, 0.5173], ["O", 0.0386, 0.6582, 0.1218], ["O", 0.2657, 0.7158, 0.7727], ["O", 0.0474, 0.8284, 0.5539], ["O", 0.8163, 0.0242, 0.5952], ["P", 0.865, 0.3678, 0.7455], ["Al", 0.8605, 0.0859, 0.9324], ["O", 0.6993, 0.8003, 0.6986], ["O", 0.8969, 0.7502, 0.6794], ["O", 0.7524, 0.6276, 0.5921], ["O", 0.8384, 0.5993, 0.0949], ["O", 0.9043, 0.9591, 0.4226], ["P", 0.3804, 0.4197, 0.3527], ["O", 0.5321, 0.0059, 0.9251], ["Al", 0.5397, 0.6088, 0.2942], ["Al", 0.6031, 0.1411, 0.9311], ["O", 0.3057, 0.1152, 0.7667], ["Al", 0.9919, 0.3444, 0.9673], ["O", 0.6913, 0.9793, 0.4373], ["Al", 0.6045, 0.0223, 0.3326], ["O", 0.6776, 0.619, 0.3192], ["O", 0.1948, 0.1979, 0.5372], ["O", 0.8813, 0.7926, 0.1701], ["O", 0.4972, 0.4649, 0.3401], ["P", 0.3707, 0.8914, 0.2791], ["O", 0.7896, 0.8225, 0.5202], ["O", 0.3402, 0.0999, 0.4283], ["P", 0.4695, 0.3475, 0.8436], ["O", 0.7054, 0.0409, 0.2349], ["O", 0.7161, 0.6206, 0.8445], ["O", 0.4704, 0.6923, 0.3993], ["O", 0.6326, 0.1386, 0.0719], ["P", 0.4332, 0.195, 0.4159], ["O", 0.9411, 0.393, 0.8426], ["O", 0.796, 0.445, 0.4367], ["Al", 0.2124, 0.3956, 0.8675], ["O", 0.0751, 0.9321, 0.2712], ["O", 0.0017, 0.997, 0.944], ["Al", 0.7805, 0.1275, 0.7189], ["O", 0.1075, 0.6966, 0.9039], ["O", 0.4998, 0.7131, 0.7751], ["O", 0.1778, 0.5257, 0.8041], ["P", 0.0003, 0.633, 0.381], ["O", 0.4852, 0.9462, 0.2824], ["O", 0.1461, 0.007, 0.4456], ["P", 0.3709, 0.7374, 0.4554], ["O", 0.8999, 0.449, 0.6533]]}, "run_times": ["r²SCAN and HSE06 on the channel's crystal in our DFT code (8 atoms): 279 s on 16 vCPUs (AMD EPYC).", "melt, quench and vibrations of the glass with PET-MAD, 6 runs (114 atoms): 1,860 to 2,666 s each on 4 vCPUs (AMD EPYC, Intel Xeon).", "r²SCAN relaxation of the glass in our DFT code, 6 runs (114 atoms): 264 to 468 s each on 16 vCPUs (AMD EPYC, Intel Xeon).", "levels of the glass in our DFT code, once with HSE06 and twice with dielectric-dependent PBE0, 6 runs (114 atoms): 201 to 422 s each on 16 vCPUs (AMD EPYC).", "melt and quench of the insulator on the channel with PET-MAD, 10 runs (256 atoms): 673 to 1,844 s each on 16 vCPUs (AMD EPYC, Intel Xeon).", "r²SCAN relaxation of the stack in our DFT code, 10 runs (256 atoms): 275 to 717 s each on 16 vCPUs (AMD EPYC, Intel Xeon)."]}